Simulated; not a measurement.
{"material": "amorphous SiO₂/largely crystalline HfO₂ with an oxide layer of 50% Ba and 50% Ga", "family": "dipole layers between amorphous silica and largely crystalline hafnia", "design": {"dopant": "Ga", "codopant": "Ba", "share": 50}, "added_cations_1e14_per_cm2": {"Ba": 3.63, "Ga": 3.63}, "method": "Learned potentials made this structure. NEP89 quenched the two films, and PET-MAD relaxed them, and then, with every mass set to 25 u, melted the middle of the stack at 5000 K, held it at 3200 K for 4.5 ps, cooled it to 1400 K in 9 ps and then to 100 K, and relaxed it. r²SCAN at 500 eV (PAW, Γ point, dipole correction) then relaxed it for up to 12 steps, towards 0.12 eV/Å. Atoms tagged 0 stayed where the potentials put them, and those tagged 2 moved as one body. The undoped stacks' and crystalline oxides' values were calculated beforehand in the DFT code, with the same PAW files. A threshold shift is the vacuum step of a blank, which is the same stack with a layer of HfO₂, less this stack's.", "check_against_measurements": "This method missed its check: for six elements, differences between mean shifts were 0.32 V off, where 0.25 was allowed and predicting no change gives 0.44. That supports a large change's direction, and not its size. The other quantities are unchecked. No measured shift was compared for Ba. No measured shift was compared for Ga.", "limits": "There is no silicon channel, gate metal or fixed charge, and the layer was put at the interface by hand. The potentials have no explicit long-range electrostatics. PET-MAD's energies favour large dipoles more than r²SCAN's do, so it probably exaggerates differences between layers. The slab's free faces can set its gap. The melt's height is fixed by an assumed volume for each oxide, which the added thickness mostly repeats.", "note": "This is one small glass. Its step scatters from glass to glass by 0.6 to 1.2 V, depending on the layer, so only the mean of many is a prediction. A state's shares are as the DFT code divides it among the atoms, and another division would give other shares.", "zero_of_the_shifts": "The blank only adds HfO₂ to HfO₂, which should shift nothing, yet its vacuum step lies 0.26 ± 0.05 V from that of the stack with no layer, for an unknown cause. So the zero of these shifts is unsure by about that much, and those from the blank were mostly more negative than the measured ones.", "threshold_shift_of_all_cells_V": {"mean": -0.695, "standard_error": 0.082, "cells": 128, "mean_from_the_stack_with_no_layer": -0.43}, "r2SCAN": {"vacuum_step_hafnia_less_silica_eV": -0.005, "slab_gap_eV": 3.606, "highest_filled_state_shares": {"O": 0.96, "Si": 0.02, "Hf": 0.0, "Ga": 0.0, "Ba": 0.02}, "lowest_empty_state_shares": {"O": 0.59, "Si": 0.15, "Hf": 0.01, "Ga": 0.19, "Ba": 0.06}, "threshold_shift_V": -1.58, "largest_force_left_eV_per_angstrom": 0.079, "dopants": {"Ba": {"effective_coordination_number": 5.86, "oxygen_bond_angstrom": 2.741, "share_of_its_oxygens_on_Si": 0.64, "share_of_its_oxygens_on_Hf": 0.41}, "Ga": {"effective_coordination_number": 3.77, "oxygen_bond_angstrom": 1.857, "share_of_its_oxygens_on_Si": 0.71, "share_of_its_oxygens_on_Hf": 0.21}}, "Si_O_Si_bridges": 41, "oxygens_on_one_Si": 14, "O_O_bonds": 0}, "structure_from_the_learned_potentials": {"cell_angstrom": [10.5, 10.5, 29.0], "elements": "O O Si O O O O Si O O O Si O O O Si O Si Si O O O O O O O Si O Si Si O O O Si O O Si O Si O Si O O O O Si O O Si O Si O O O O Si O O Si O O Si Si O O Si Si O Si Si O O O Hf O Hf O Hf Hf Hf Hf Hf O O O O O Hf O O O O O O O Hf O Hf O Hf O Hf O O Hf O Hf O Hf O O O Hf O O O O Hf O O O O O Hf O Hf Hf O O O Hf O Hf O O O O Hf O Hf O O O O Ga Ba O O O O Ga Ba O O Ba Ga O O O Ba Ga O", "tags": "011101100111100111110100110110010101000001100110000011000111101100001101111222121222221211121211222122211122121111222122121211211211111122222121111111111111111111", "positions_angstrom": [[8.967, 6.445, 8.267], [9.644, 10.45, 13.385], [2.119, 1.5, 16.229], [4.854, 6.773, 9.866], [9.405, 0.626, 8.153], [8.584, 7.286, 12.734], [9.126, 4.759, 10.38], [9.169, 3.607, 6.398], [5.308, 5.463, 5.439], [3.291, 1.851, 11.316], [5.84, 7.806, 12.006], [7.323, 7.072, 11.806], [3.017, 7.716, 11.563], [7.286, 8.563, 8.031], [1.901, 3.538, 7.68], [10.498, 0.292, 12.14], [6.487, 2.713, 10.005], [2.054, 4.302, 9.092], [8.914, 0.01, 9.536], [3.07, 9.904, 10.074], [4.008, 9.13, 7.52], [6.854, 5.429, 12.083], [6.119, 5.39, 7.872], [0.86, 5.498, 8.94], [3.43, 10.056, 12.664], [7.74, 2.802, 12.582], [3.455, 10.267, 8.515], [7.909, 4.352, 14.739], [2.317, 8.883, 12.522], [6.698, 5.622, 6.32], [3.082, 10.198, 5.358], [9.665, 0.651, 10.775], [2.336, 0.606, 7.691], [6.013, 1.154, 9.944], [7.866, 4.524, 5.973], [0.701, 2.275, 16.415], [9.377, 0.523, 6.526], [7.292, 7.122, 5.964], [1.704, 3.716, 6.077], [3.676, 7.601, 5.224], [1.979, 0.696, 6.097], [0.987, 9.464, 11.79], [5.847, 6.4, 14.536], [3.804, 6.419, 7.404], [4.608, 0.813, 9.038], [5.668, 5.352, 13.317], [5.43, 0.475, 11.324], [8.884, 2.026, 6.074], [8.414, 7.812, 8.941], [9.402, 3.874, 7.983], [4.685, 5.792, 8.595], [0.396, 0.261, 5.949], [1.597, 3.609, 10.493], [3.634, 4.674, 9.212], [2.661, 4.949, 5.514], [9.754, 5.168, 8.888], [0.123, 4.007, 5.716], [2.359, 3.738, 13.027], [7.198, 3.091, 14.099], [4.358, 5.719, 12.388], [7.668, 7.242, 10.253], [7.172, 8.71, 6.397], [2.029, 2.71, 11.828], [2.683, 1.395, 17.779], [8.358, 9.813, 6.028], [4.127, 9.036, 5.903], [3.829, 6.07, 5.821], [2.122, 2.226, 5.521], [4.495, 7.037, 11.433], [3.817, 0.331, 11.268], [5.762, 9.239, 5.731], [9.431, 8.936, 9.454], [8.971, 4.356, 18.079], [7.259, 3.013, 18.51], [5.554, 4.229, 18.138], [3.803, 9.322, 22.241], [0.301, 5.441, 23.721], [2.05, 1.486, 23.344], [3.714, 8.213, 18.411], [7.298, 4.078, 22.251], [5.514, 5.694, 19.572], [2.051, 6.738, 23.349], [9.041, 5.489, 21.769], [7.303, 7.886, 23.776], [9.039, 0.238, 21.758], [0.301, 7.884, 23.772], [3.778, 9.563, 20.105], [0.3, 4.075, 22.246], [7.308, 9.628, 20.042], [3.367, 2.319, 15.541], [7.0, 1.775, 14.971], [5.554, 8.208, 21.96], [5.297, 6.857, 17.695], [2.05, 5.488, 21.766], [2.016, 0.081, 15.482], [0.295, 8.224, 18.37], [7.298, 2.633, 23.774], [7.3, 9.324, 22.241], [9.047, 2.962, 21.957], [8.985, 5.75, 19.607], [9.05, 8.208, 21.957], [0.299, 9.323, 22.242], [7.295, 0.191, 23.715], [0.224, 4.306, 20.047], [7.343, 8.441, 18.222], [9.006, 7.095, 18.022], [9.046, 1.488, 23.343], [5.549, 2.962, 21.96], [2.108, 0.367, 19.627], [5.552, 5.49, 21.767], [2.05, 4.027, 18.232], [3.641, 8.216, 16.179], [0.135, 3.117, 18.246], [2.032, 9.448, 18.199], [3.802, 0.188, 23.714], [2.052, 2.959, 21.954], [0.301, 2.632, 23.766], [9.074, 0.483, 19.651], [5.548, 0.239, 21.756], [3.801, 7.883, 23.771], [7.289, 4.328, 20.095], [2.051, 8.209, 21.957], [9.103, 9.623, 18.2], [5.552, 6.737, 23.354], [5.613, 1.744, 18.026], [3.887, 3.003, 18.478], [5.548, 1.484, 23.344], [0.316, 9.61, 20.112], [3.819, 4.304, 20.09], [0.292, 0.191, 23.714], [5.557, 0.417, 19.652], [7.161, 6.856, 19.667], [2.001, 5.603, 19.618], [7.286, 1.634, 19.964], [3.824, 1.625, 19.948], [0.429, 1.596, 19.538], [7.297, 5.442, 23.731], [9.049, 6.739, 23.353], [3.797, 2.631, 23.773], [3.801, 4.075, 22.248], [2.048, 0.236, 21.761], [0.313, 8.295, 16.31], [3.8, 5.441, 23.723], [3.826, 6.813, 19.878], [1.917, 8.721, 15.6], [9.24, 0.314, 15.713], [8.901, 1.843, 18.03], [1.88, 8.088, 13.838], [5.44, 9.485, 18.201], [5.475, 3.787, 13.782], [3.502, 3.792, 14.477], [0.359, 6.361, 12.028], [0.908, 1.658, 12.288], [2.027, 6.942, 18.117], [5.289, 0.005, 15.6], [7.651, 3.725, 11.057], [7.279, 8.801, 16.295], [7.312, 0.238, 9.596], [3.468, 5.208, 15.556], [8.536, 6.675, 15.409], [4.58, 6.559, 15.951], [0.248, 6.797, 19.872]]}, "structure_after_r2SCAN": {"cell_angstrom": [10.5, 10.5, 29.0], "elements": "O O Si O O O O Si O O O Si O O O Si O Si Si O O O O O O O Si O Si Si O O O Si O O Si O Si O Si O O O O Si O O Si O Si O O O O Si O O Si O O Si Si O O Si Si O Si Si O O O Hf O Hf O Hf Hf Hf Hf Hf O O O O O Hf O O O O O O O Hf O Hf O Hf O Hf O O Hf O Hf O Hf O O O Hf O O O O Hf O O O O O Hf O Hf Hf O O O Hf O Hf O O O O Hf O Hf O O O O Ga Ba O O O O Ga Ba O O Ba Ga O O O Ba Ga O", "tags": "011101100111100111110100110110010101000001100110000011000111101100001101111222121222221211121211222122211122121111222122121211211211111122222121111111111111111111", "positions_angstrom": [[8.967, 6.445, 8.267], [9.512, 10.293, 13.211], [1.784, 1.289, 15.961], [4.869, 6.819, 9.806], [9.405, 0.626, 8.153], [8.57, 7.047, 12.703], [9.119, 4.721, 10.364], [9.169, 3.607, 6.398], [5.308, 5.463, 5.439], [3.207, 1.759, 11.364], [5.822, 7.689, 12.008], [7.305, 6.944, 11.768], [2.983, 7.665, 11.472], [7.286, 8.563, 8.031], [1.901, 3.538, 7.68], [10.435, 0.264, 12.065], [6.456, 2.695, 9.942], [2.041, 4.305, 9.082], [8.884, 0.007, 9.522], [3.089, 9.864, 10.056], [4.008, 9.13, 7.52], [6.772, 5.297, 11.97], [6.119, 5.39, 7.872], [0.86, 5.498, 8.94], [3.415, 9.921, 12.648], [7.638, 2.672, 12.473], [3.455, 10.267, 8.515], [7.583, 4.056, 14.727], [2.229, 8.814, 12.406], [6.698, 5.622, 6.32], [3.082, 10.198, 5.358], [9.644, 0.716, 10.708], [2.336, 0.606, 7.691], [5.992, 1.137, 9.943], [7.866, 4.524, 5.973], [0.354, 2.037, 16.106], [9.377, 0.523, 6.526], [7.292, 7.122, 5.964], [1.704, 3.716, 6.077], [3.676, 7.601, 5.224], [1.979, 0.696, 6.097], [1.003, 9.547, 11.662], [5.658, 6.173, 14.384], [3.804, 6.419, 7.404], [4.608, 0.813, 9.038], [5.525, 5.163, 13.138], [5.401, 0.473, 11.33], [8.884, 2.026, 6.074], [8.414, 7.812, 8.941], [9.402, 3.874, 7.983], [4.685, 5.792, 8.595], [0.396, 0.261, 5.949], [1.545, 3.511, 10.408], [3.614, 4.696, 9.228], [2.661, 4.949, 5.514], [9.754, 5.168, 8.888], [0.123, 4.007, 5.716], [2.193, 3.74, 12.905], [6.944, 2.841, 13.946], [4.268, 5.602, 12.18], [7.637, 7.229, 10.231], [7.172, 8.71, 6.397], [1.921, 2.633, 11.76], [2.303, 1.132, 17.516], [8.358, 9.813, 6.028], [4.127, 9.036, 5.903], [3.829, 6.07, 5.821], [2.122, 2.226, 5.521], [4.464, 7.003, 11.368], [3.797, 0.263, 11.288], [5.762, 9.239, 5.731], [9.414, 8.944, 9.449], [8.627, 4.077, 17.8], [6.904, 2.729, 18.211], [5.192, 3.96, 17.845], [3.44, 9.014, 21.957], [-0.062, 5.132, 23.437], [1.687, 1.177, 23.061], [3.368, 7.938, 18.177], [6.935, 3.77, 21.967], [5.172, 5.395, 19.317], [1.688, 6.429, 23.065], [8.678, 5.18, 21.486], [6.94, 7.577, 23.492], [8.676, -0.071, 21.474], [-0.062, 7.575, 23.488], [3.404, 9.271, 19.824], [-0.062, 3.766, 21.963], [6.95, 9.338, 19.767], [3.07, 2.145, 15.364], [6.67, 1.479, 14.711], [5.191, 7.899, 21.676], [5.019, 6.625, 17.483], [1.687, 5.179, 21.482], [1.755, -0.124, 15.198], [-0.059, 7.938, 18.128], [6.935, 2.324, 23.49], [6.937, 9.015, 21.958], [8.684, 2.653, 21.674], [8.638, 5.446, 19.348], [8.687, 7.899, 21.673], [-0.063, 9.014, 21.959], [6.932, -0.118, 23.432], [-0.132, 4.002, 19.76], [6.967, 8.139, 17.99], [8.663, 6.819, 17.793], [8.683, 1.179, 23.06], [5.186, 2.653, 21.676], [1.75, 0.085, 19.347], [5.189, 5.181, 21.484], [1.697, 3.755, 17.943], [3.349, 7.995, 15.968], [-0.226, 2.829, 17.966], [1.683, 9.179, 17.888], [3.439, -0.12, 23.43], [1.689, 2.65, 21.671], [-0.062, 2.323, 23.483], [8.716, 0.195, 19.374], [5.185, -0.07, 21.472], [3.438, 7.574, 23.488], [6.932, 4.024, 19.805], [1.688, 7.9, 21.673], [8.749, 9.333, 17.935], [5.189, 6.428, 23.07], [5.251, 1.463, 17.74], [3.532, 2.722, 18.203], [5.186, 1.175, 23.06], [-0.028, 9.31, 19.822], [3.465, 4.009, 19.806], [-0.07, -0.118, 23.43], [5.2, 0.148, 19.384], [6.818, 6.555, 19.432], [1.653, 5.309, 19.342], [6.929, 1.346, 19.666], [3.465, 1.337, 19.669], [0.068, 1.298, 19.248], [6.934, 5.133, 23.448], [8.686, 6.43, 23.069], [3.434, 2.322, 23.49], [3.438, 3.766, 21.964], [1.685, -0.073, 21.478], [-0.004, 8.021, 16.041], [3.438, 5.132, 23.439], [3.482, 6.515, 19.613], [1.617, 8.538, 15.443], [8.85, 0.002, 15.488], [8.548, 1.556, 17.746], [1.701, 7.948, 13.646], [5.086, 9.221, 17.949], [5.258, 3.587, 13.551], [3.355, 3.615, 14.341], [0.481, 5.929, 12.334], [0.786, 1.653, 12.31], [1.683, 6.67, 17.86], [4.942, -0.256, 15.413], [7.631, 3.678, 10.995], [6.926, 8.494, 16.058], [7.282, 0.215, 9.589], [3.201, 5.096, 15.291], [8.295, 6.388, 15.268], [4.355, 6.389, 15.736], [-0.095, 6.497, 19.609]]}, "run_times": ["melt and quench of 2 cells with the learned potential PET-MAD, 64 runs (162 atoms): 2,363 to 5,085 s each on 4 vCPUs (AMD EPYC, Intel Xeon).", "r²SCAN relaxation, 128 runs (162 atoms): 105 to 721 s each on 16 vCPUs (AMD EPYC, Intel Xeon).", "HSE06 single point, 4 runs (162 atoms): 420 to 1,134 s each on 16 vCPUs (AMD EPYC, Intel Xeon)."]}